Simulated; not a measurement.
{"title": "Ru dissolved in TiC", "series": ["Guests in TiC, between the sites", "Guests in TiC, on the C site", "Guests in TiC, on the Ti site", "Ru in conducting carbides, between the sites", "Ru in conducting carbides, on a metal's site", "Ru in conducting carbides, on a non-metal's site"], "method": "Plane-wave PAW DFT in our DFT code, in a neutral periodic cell of the ideal crystal, of fixed size, at 0 K, with no zero-point energy or spin–orbit coupling. The learned potentials PET-MAD-S 1.6 and PET-OMat-S 1.0 proposed starting structures, and give none of the values. r²SCAN relaxed them with quicker settings: a 2×2×2 k-mesh, a smearing of 0.2 eV, coarser grids, larger cores for a host's late metals, and plane waves that fade out around 390 eV. r²SCAN's energies are single points at those structures, on a 6×6×6 mesh (interpolated from a coarser one) with that cutoff at 450 eV and a search for lower electronic and magnetic states, and are extrapolated from a smearing of 0.1 eV to none. PBEsol, RPBE and optB86b-vdW gave single points on the coarse mesh, with spin only where r²SCAN has moments and with those structures stretched to each one's own lattice, and take r²SCAN's correction for the mesh.", "definitions": "A solution energy is that of putting one guest atom in the crystal, and is positive where that costs energy. The guest comes from hexagonal close-packed Ru. A removed host atom goes to a reservoir at either of two limits. Each is where the host meets that pure element (hexagonal close-packed Ti; diamond) or, if that comes first, where the other element's vacancies cost nothing. Each method has its own limits, which are named as in r²SCAN. These are outer bounds, which ignore antisites, the host's other compounds and any that the guest would form. A relaxation volume is by how much the defect would swell a free crystal, from the cell's pressure. The strain energy is roughly what that swelling would take off the solution energy, and hasn't been taken off. A route's highest saddle includes the making of any vacancy, and so is its activation energy in equilibrium, along its easiest direction. Routes and sites that aren't listed aren't compared, and may be lower.", "known_errors": "These solution energies haven't been checked against measurements. Interstitials' barriers in compounds haven't been checked against measurements. In compounds, activation energies were on average 51% off the measured ones, and 9 of 10 were too high. That misses our mark for the values. In tests, a final mesh 1.6 times as dense moved 9 solution energies by 0.03 eV on average (0.9% of their size, and 0.06 eV at most). Cells of twice the size moved 15 solution energies by 0.05 eV on average (1.4% of their size, and 0.19 eV at most). VASP in our DFT code's place moved 9 solution energies by 0.01 eV on average (0.3% of their size, and 0.03 eV at most).", "doubts": ["Some of these results are doubtful; see the notes after them."], "host": {"name": "TiC", "structure": "rock salt", "space_group": "Fm-3m (225)", "r²SCAN lattice constants, Å": [4.328, 4.328, 4.328], "r²SCAN bulk modulus, GPa": 263, "supercell": "128 sites, at least 12.24 Å from their images", "formation energy, eV per atom": {"r²SCAN": -1.04, "PBEsol": -0.93, "RPBE": -0.88, "optB86b-vdW": -0.97}, "r²SCAN mean Bader charges, e": {"Ti": 1.79, "C": -1.79}, "r²SCAN chemical potentials, in eV from the pure elements'": {"Ti-rich (where C vacancies cost nothing)": {"Ti": -1.29, "C": -0.8}, "C-rich": {"Ti": -2.09, "C": 0.0}}}, "sites": {"on the Ti site": {"solution energy, eV": {"against pure Ti": {"r²SCAN": 3.37, "PBEsol": 3.14, "RPBE": 3.09, "optB86b-vdW": 3.22}, "Ti-rich (where C vacancies cost nothing)": {"r²SCAN": 2.08, "PBEsol": 1.95, "RPBE": 1.83, "optB86b-vdW": 2.14}, "C-rich": {"r²SCAN": 1.28, "PBEsol": 1.28, "RPBE": 1.33, "optB86b-vdW": 1.28}}, "agreement": "r²SCAN, PBEsol, RPBE and optB86b-vdW put its value against pure Ti from 3.09 to 3.37 eV, a spread of 8% of r²SCAN's value.", "in r²SCAN": {"guest's nearest atoms' distances, Å": {"C": [2.18, 2.18, 2.18, 2.18, 2.18, 2.18]}, "guest's Bader charge, e": 0.82, "guest's Bader volume, Å³": 12.4, "guest's moment, μB": 0.0, "relaxation volume, Å³": -1.5, "those distances in the perfect crystal, Å": {"C": [2.16, 2.16, 2.16, 2.16, 2.16, 2.16]}, "guest's distance from the site, Å": 0.0, "largest move of a host atom, Å": 0.02, "strain energy of the fixed cell, eV": 0.0, "atoms around the guest (x y z from it, Å)": "C -2.18 0.00 0.00; C 0.00 -2.18 0.00; C 0.00 0.00 -2.18; C 0.00 0.00 2.18; C 0.00 2.18 0.00; C 2.18 0.00 0.00; Ti -2.16 -2.16 0.00; Ti -2.16 0.00 -2.16; Ti 0.00 -2.16 -2.16; Ti -2.16 2.16 0.00; Ti 0.00 -2.16 2.16; Ti 0.00 2.16 -2.16; Ti -2.16 0.00 2.16; Ti 2.16 2.16 0.00; Ti 0.00 2.16 2.16; Ti 2.16 -2.16 0.00; Ti 2.16 0.00 2.16; Ti 2.16 0.00 -2.16"}}, "on the C site": {"solution energy, eV": {"against pure C": {"r²SCAN": 6.08, "PBEsol": 5.95, "RPBE": 5.62, "optB86b-vdW": 5.98}, "Ti-rich (where C vacancies cost nothing)": {"r²SCAN": 5.28, "PBEsol": 5.28, "RPBE": 5.12, "optB86b-vdW": 5.12}, "C-rich": {"r²SCAN": 6.08, "PBEsol": 5.95, "RPBE": 5.62, "optB86b-vdW": 5.98}}, "agreement": "r²SCAN, PBEsol, RPBE and optB86b-vdW put its value against pure C from 5.62 to 6.08 eV, a spread of 8% of r²SCAN's value.", "in r²SCAN": {"guest's nearest atoms' distances, Å": {"Ti": [2.2, 2.2, 2.2, 2.8], "C": [2.29, 2.29, 2.29]}, "guest's Bader charge, e": -0.68, "guest's Bader volume, Å³": 16.8, "guest's moment, μB": 0.0, "relaxation volume, Å³": 15.3, "those distances in the perfect crystal, Å": {"Ti": [2.16, 2.16, 2.16, 2.16, 2.16, 2.16]}, "guest's distance from the site, Å": 0.93, "largest move of a host atom, Å": 0.4, "strain energy of the fixed cell, eV": 0.15, "atoms around the guest (x y z from it, Å)": "Ti -1.98 0.68 0.68; Ti 0.68 0.68 -1.98; Ti 0.68 -1.98 0.68; C -1.57 -1.57 0.56; C 0.56 -1.57 -1.57; C -1.57 0.56 -1.57; Ti -1.62 -1.62 -1.62; Ti 0.53 2.78 0.53; Ti 0.53 0.53 2.78; Ti 2.78 0.53 0.53; C -1.66 0.55 2.73; C -1.66 2.73 0.55; C 0.55 2.73 -1.66; C 0.55 -1.66 2.73; C 2.73 0.55 -1.66; C 2.73 -1.66 0.55"}}, "added, as an interstitial": {"solution energy, eV": {"r²SCAN": 7.85, "PBEsol": 7.59, "RPBE": 7.29, "optB86b-vdW": 7.72}, "agreement": "r²SCAN, PBEsol, RPBE and optB86b-vdW put it from 7.29 to 7.85 eV, a spread of 7% of r²SCAN's value.", "in r²SCAN": {"form": "The guest lies off the sites, 0.74 Å from the nearest. Empty or shared site: C (0.7 Å from the guest). An atom of C (2.2 Å from the guest) lies off the sites, 1.51 Å from an atom of C.", "guest's nearest atoms' distances, Å": {"C": [2.2, 2.34, 2.41, 2.5], "Ti": [2.2, 2.23, 2.28, 2.76, 2.79, 2.83]}, "guest's Bader charge, e": -0.43, "guest's Bader volume, Å³": 15.5, "guest's moment, μB": 0.0, "relaxation volume, Å³": 20.9, "atoms around the guest (x y z from it, Å)": "C 0.50 -1.32 -1.68; Ti -0.64 2.05 -0.49; Ti 2.10 -0.66 -0.34; Ti -0.60 -0.59 2.12; C 1.63 1.63 -0.36; C -0.50 1.62 1.72; C 1.67 -0.51 1.80; Ti -0.47 -2.71 -0.24; Ti -2.74 -0.43 -0.32; Ti -0.72 -0.20 -2.73; Ti 1.65 1.66 1.78; C 1.55 -0.57 -2.44; C -0.53 1.82 -2.57; C -2.69 1.76 -0.36; C -0.49 -2.66 1.88; C -2.68 -0.47 1.86; C 1.83 -2.74 -0.27; C -0.36 -2.39 -2.39; Ti 1.66 1.73 -2.49", "strain energy of the fixed cell, eV": 0.28}}}, "compared": {"Ti-rich (where C vacancies cost nothing)": {"lowest of these sites": {"r²SCAN": "Ti site", "PBEsol": "Ti site", "RPBE": "Ti site", "optB86b-vdW": "Ti site"}, "each route's highest saddle over the guest on its lowest site, eV": {"as an interstitial": {"r²SCAN": 6.94, "PBEsol": 7.07, "RPBE": 6.74, "optB86b-vdW": 6.82}, "by Ti vacancies": {"r²SCAN": 9.62, "PBEsol": 9.37, "RPBE": 8.45, "optB86b-vdW": 9.58}, "by C vacancies": {"r²SCAN": 5.1, "PBEsol": 5.19, "RPBE": 4.96, "optB86b-vdW": 4.88}}, "lowest of these routes": {"r²SCAN": "by C vacancies", "PBEsol": "by C vacancies", "RPBE": "by C vacancies", "optB86b-vdW": "by C vacancies"}}, "C-rich": {"lowest of these sites": {"r²SCAN": "Ti site", "PBEsol": "Ti site", "RPBE": "Ti site", "optB86b-vdW": "Ti site"}, "each route's highest saddle over the guest on its lowest site, eV": {"as an interstitial": {"r²SCAN": 7.74, "PBEsol": 7.74, "RPBE": 7.24, "optB86b-vdW": 7.69}, "by Ti vacancies": {"r²SCAN": 8.82, "PBEsol": 8.7, "RPBE": 7.94, "optB86b-vdW": 8.72}, "by C vacancies": {"r²SCAN": 7.5, "PBEsol": 7.19, "RPBE": 6.46, "optB86b-vdW": 7.46}}, "lowest of these routes": {"r²SCAN": "by C vacancies", "PBEsol": "by C vacancies", "RPBE": "by C vacancies", "optB86b-vdW": "by C vacancies"}}}, "notes_on_the_results": {"doubts": ["The route by Ti vacancies has doubts, which its own record lists."]}, "run_times": ["r²SCAN relaxation of the perfect supercell, in our DFT code (128 atoms): 61 s on 16 vCPUs (AMD EPYC).", "r²SCAN single points at the full cutoff, on the fine mesh with a search for lower electronic states, and on the coarse mesh, in our DFT code, 8 runs (128 to 129 atoms): 269 to 1,454 s each on 32 vCPUs (AMD EPYC, Intel Xeon).", "single points in PBEsol, RPBE, optB86b-vdW, in our DFT code, 4 runs (128 to 129 atoms): 108 to 790 s each on 8 vCPUs (AMD EPYC, Intel Xeon).", "relaxations of a reference crystal or molecule in each functional, in our DFT code, 8 runs (2 to 8 atoms): 5 to 13 s each on 8 vCPUs (AMD EPYC).", "a search for single sites' forms with the learned potential PET-OMat-S 1.0, which only proposes structures, 2 runs (128 atoms): 91 to 145 s each on 4 vCPUs (AMD EPYC).", "r²SCAN relaxations of one site, in our DFT code, 2 runs (128 atoms): 270 to 742 s each on 8 vCPUs (AMD EPYC).", "a search for forms and paths with the learned potential PET-OMat-S 1.0, which only proposes structures (129 atoms): 2,265 s on 8 vCPUs (AMD EPYC).", "a stretch of the search for the lowest path, which is many r²SCAN relaxations and elastic bands, in our DFT code, 5 runs (129 atoms): 98 to 3,117 s each on 16 vCPUs (AMD EPYC, Intel Xeon).", "single points in HSE06, in our DFT code (129 atoms): 55 s on one H200."]}